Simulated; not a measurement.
{"property": "migration barrier of a dopant or an impurity", "host": "HfSiO4", "host_structure": "zircon-type", "guest": "Pt", "defect": "interstitial Pt", "charge": 2, "unpaired_electrons": 0, "choice_of_charge": "A rough first look in r²SCAN tried the charges +2, +1 and 0. This one was taken as the lowest of those over part of the gap. It needn't be the stable one at a given Fermi level.", "definition": "The highest point of the lowest path that was found on which the guest can travel without end in at least one direction, counted from the defect's lowest form (a form is a relaxed local minimum), at a fixed charge and spin. As for diffusion in equilibrium, the path needn't pass through that form, though a guest that starts there has to get out of it first. The guest may take a host atom's site while that atom stays beside it (within 3.3 Å for the lowest form, unless the path has a lower one, and about 4.7 Å on the way, or 0.3 Å more in the larger cell). It leaves out the energy to form the defect, and any trapping at others.", "method": "Plane-wave PAW DFT in our DFT code, on the host's r²SCAN lattice, with the supercell fixed and all atoms free. Forms were relaxed from many starts and joined by climbing-image elastic bands, in r²SCAN at 420 eV, in 96 sites with one mean-value k-point. The search then went on from its low forms and hops in 324 sites with the Γ point. In all it took 113 relaxations and 92 bands in r²SCAN. r²SCAN's barrier is from single points on the deciding structures, at 520 eV with one mean-value k-point. HSE06's adds to each of those the change from r²SCAN to HSE06 in the 96-site cell, where both relaxed the forms and the bands. HSE06 had no search of its own. The barrier has no spin polarisation. Single points at 420 eV, with the searches' k-points, then tested the lowest form and the highest saddle against r²SCAN's triplet and, if that lay under 2.5 eV above, against a start with opposite spins. Warnings about magnetism can come from those. A charged cell has a uniform background, and no correction, which would nearly cancel in a barrier. There is no zero-point, thermal, spin–orbit or added dispersion term.", "known_errors": "Against measured barriers of interstitials, r²SCAN missed 13 in covalent semiconductors, mostly silicon, by 0.11 eV on average (at worst 0.75 too low); 5 of H, Li and He in TiO₂, SnO₂ and In₂O₃ by 0.42 eV on average (at worst 1.15 too low); and 10 loosely measured ones, most in nitrides, by 0.43 eV on average (at worst 1.15 too low). HSE06 did about as well. None was of a halogen or in HfO₂, ZrO₂ or Al₂O₃, and a measured barrier can include trapping or be along a harder direction. The search can miss a lower form or path. A second one, with other random starts and twice the effort, moved 3 of 97 barriers by over 0.1 eV. VASP, on the same structures, came within 0.02 eV of 18 r²SCAN barriers of closed-shell defects in hosts with a gap, on average, and 0.11 at worst.", "migration_barrier_eV": {"r2SCAN": 1.14, "HSE06": 1.15}, "r2SCAN_barrier_is_for_travel": "along [0 0 1]", "directions": {"about": "These are r²SCAN's as relaxed, and those by extent count from form A. Directions and planes are in the conventional cell, and stand for their equivalents, which together may span more dimensions than one path does. All but the lowest had a lighter search, and so are upper bounds.", "r2SCAN_barriers_by_extent_of_travel_eV": {"along [0 0 1]": 1.14, "in all three dimensions": 2.65}}, "path": {"about": "Structures and energies here are r²SCAN's as relaxed, before the final single points, and energies count from form A. A letter stands for all of a form's copies by symmetry, and a hop may be taken either way. Up to five of the lowest forms are listed, with those on the path. Other atoms than those named may lie well off their sites.", "forms": {"A": {"r2SCAN_energy_eV": 0.0, "is": "Pt between the sites. Nearest to the guest are 4 O at 1.98 to 2.09 Å."}, "B": {"r2SCAN_energy_eV": 0.47, "is": "Pt between the sites, with a displaced Hf atom 2.7 Å from it. Nearest to the guest are 4 O at 1.95 to 2.04 Å."}, "C": {"r2SCAN_energy_eV": 0.61, "is": "Pt between the sites. Nearest to the guest are 4 O at 2.00 to 2.10 Å and 2 O at 2.40 Å."}, "D": {"r2SCAN_energy_eV": 1.36, "is": "Pt between the sites. Nearest to the guest are 3 O at 1.98 to 2.03 Å and 1 O at 2.28 Å."}, "E": {"r2SCAN_energy_eV": 1.53, "is": "Pt between the sites. Nearest to the guest are 4 O at 1.94 to 2.11 Å and 1 Si at 2.42 Å."}}, "hops": [{"hop": 1, "between": ["A", "A"], "largest_moves": "Pt by 1.3 Å", "r2SCAN_energies_along_it_eV": [0.0, 0.4, 1.14, 0.41, 0.0], "is_the_highest": true}, {"hop": 2, "between": ["A", "A"], "largest_moves": "O by 0.5 Å, O by 0.5 Å, O by 0.5 Å and O by 0.5 Å", "r2SCAN_energies_along_it_eV": [0.0, 0.19, 0.48, 0.16, 0.0]}], "a_sequence_of_hops_that_repeats": [1, 2], "at_the_highest_saddle": "Nearest to the guest are 4 O at 2.02 to 2.09 Å and 1 Si at 2.48 Å."}, "r2SCAN_as_relaxed_by_sites_in_the_supercell_eV": {"96": 1.15, "324": 1.14, "96, for the larger cell's form and saddle": 1.15}, "structures": {"about": "The cells are the host's r²SCAN ones. The atoms are those within 4.5 Å of the guest, in Å from it, as r²SCAN relaxed them. The saddle needn't lie beside the lowest form.", "space_group": "I4_1/amd (141)", "conventional_cell_ang": [[6.582, 0.0, 0.0], [0.0, 6.582, 0.0], [0.0, 0.0, 5.971]], "supercell_ang": [[-9.872, 9.872, 8.957], [9.872, -9.872, 8.957], [9.872, 9.872, -8.957]], "lowest_form": ["Pt 0.00 0.00 0.00", "O 1.95 -0.24 0.17", "O -1.98 -0.19 -0.33", "O -0.45 -1.38 1.43", "O 0.36 1.66 -1.23", "Si 1.67 -1.56 -0.93", "O -0.50 2.17 1.09", "Si -1.91 -1.56 0.63", "O 0.44 -1.63 -2.03", "Hf 1.70 2.02 0.73", "Hf -1.84 2.02 -0.86", "O 1.59 0.66 2.52", "Hf 1.71 -1.48 2.17", "O 1.65 -2.67 0.24", "O -1.80 -2.66 -0.51", "O -1.70 0.64 -2.71", "Hf -1.73 -1.48 -2.45", "Si -1.72 1.94 2.14", "Si 1.62 1.81 -2.34", "O -1.67 0.65 3.13", "O 2.79 1.92 -1.24", "O -2.93 1.93 1.06", "O -2.95 -1.54 1.81", "O 2.86 -1.52 -1.99", "O 1.63 0.59 -3.40", "O 0.37 -1.41 3.97", "O 1.59 3.98 0.23", "O 3.71 1.90 1.08", "Hf -1.75 -1.40 3.70", "O 3.71 -1.45 1.74", "O 1.65 3.10 2.58", "Si 1.59 1.86 3.64", "O -1.74 4.01 -0.46", "O -3.82 1.90 -1.28", "O -1.70 3.07 -2.75", "Hf 1.62 -1.48 -3.90", "O -3.78 -1.42 -1.95"], "highest_saddle": ["Pt 0.00 0.00 0.00", "O -0.30 -1.82 -0.83", "O -1.82 -0.30 0.83", "O 2.04 -0.25 0.38", "O -0.25 2.04 -0.38", "Si -1.75 -1.75 0.00", "O 0.61 1.86 1.89", "O 1.86 0.61 -1.89", "Hf 1.98 1.98 0.00", "Si -1.51 1.87 -1.50", "Si 1.87 -1.51 1.51", "Hf 1.95 -1.55 -1.55", "Hf -1.55 1.95 1.55", "O -1.46 0.58 -2.49", "O 0.58 -1.46 2.49", "O 1.90 -2.68 0.40", "O -2.68 1.90 -0.40", "O -1.67 -2.77 1.21", "O -2.77 -1.67 -1.20", "O 0.60 -1.46 -3.33", "O -1.46 0.60 3.33", "Hf -1.53 -1.50 -3.06", "Hf -1.50 -1.53 3.06", "Si 1.83 1.83 -2.98", "Si 1.83 1.83 2.98", "O 3.05 1.87 1.91", "O 1.87 3.05 -1.91", "O 3.04 -1.47 2.59", "O -1.47 3.04 -2.59", "O 3.95 -1.50 -1.11", "O -1.50 3.95 1.11", "O 3.96 1.86 -0.42", "O 1.86 3.96 0.42", "O 1.84 -3.57 -1.92", "O -3.57 1.84 1.92", "O 0.60 1.83 -4.04", "O 1.83 0.60 4.04"]}, "warnings_in_any_run_including_those_set_aside": {"cutoff_below_recommended": "The cutoff of 420 eV is below the recommended 500 eV.", "changed_orbitals": "An atom's p, d or f electrons moved to other orbitals or atoms between two SCF runs.", "changed_spin": "The magnetic moment of an atom or the cell changed by 0.2 Bohr magnetons between two SCF runs.", "neb_electronic_states": "The barrier may be based on energies from two different electronic states.", "neb_end_point": "The last end point is at least 0.251 eV higher than another geometry on the same side of the energy maximum, so the barrier from this end point is underestimated.", "lost_moment": "An atom or the cell lost its initial magnetic moment."}, "run_times": ["a first look at one charge, with several r²SCAN relaxations side by side, in our DFT code (97 atoms): 476 s on 16 vCPUs (AMD EPYC).", "a stretch of the search, which is many r²SCAN relaxations and elastic bands, in our DFT code, 4 runs (97 to 325 atoms): 538 to 6,553 s each on 16 vCPUs (AMD EPYC, Intel Xeon).", "r²SCAN single point, in our DFT code, 2 runs (97 atoms): 28 to 37 s each on 16 vCPUs (AMD EPYC).", "r²SCAN single point, at the higher cutoff and on the finer mesh, in our DFT code, 3 runs (325 atoms): 176 to 188 s each on 16 vCPUs (AMD EPYC).", "relaxations in r²SCAN and then in HSE06, in our DFT code (97 atoms): 105 s on 16 vCPUs (AMD EPYC).", "elastic bands in r²SCAN and then in HSE06, with their ends' relaxations, in our DFT code, 2 runs (97 atoms): 472 to 507 s each on 16 vCPUs (AMD EPYC).", "HSE06 single point, in our DFT code (97 atoms): 99 s on 16 vCPUs (AMD EPYC).", "r²SCAN single points that test a closed shell against spin-polarised states, in our DFT code (325 atoms): 793 s on 16 vCPUs (AMD EPYC).", "r²SCAN and HSE06 single points that test a closed shell against spin-polarised states, in our DFT code, 2 runs (97 atoms): 333 to 456 s each on 16 vCPUs (AMD EPYC)."]}